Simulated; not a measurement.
{"material": "amorphous SiO₂/largely crystalline HfO₂ with an oxide layer of Li, at 3.6×10¹⁴ cations/cm²", "family": "thinner and thicker dipole layers between amorphous silica and largely crystalline hafnia", "design": {"dopant": "Li", "codopant": null, "share": 50, "cations": 4}, "added_cations_1e14_per_cm2": {"Li": 3.63}, "method": "Learned potentials made this structure. NEP89 quenched the two films, and PET-MAD relaxed them, and then, with every mass set to 25 u, melted the middle of the stack at 5000 K, held it at 3200 K for 4.5 ps, cooled it to 1400 K in 9 ps and then to 100 K, and relaxed it. r²SCAN at 500 eV (PAW, Γ point, dipole correction) then relaxed it for up to 12 steps, towards 0.12 eV/Å. Atoms tagged 0 stayed where the potentials put them, and those tagged 2 moved as one body. The undoped stacks' and crystalline oxides' values were calculated beforehand in the DFT code, with the same PAW files. A threshold shift is the vacuum step of a blank, which is the same stack with a layer of HfO₂, less this stack's. The blank's layer has as many cations as this one. What HSE06 adds to the blank is taken from a blank with eight. No cell was tested for whether bonds still join the silica to the hafnia.", "check_against_measurements": "At this dose the method failed its check. With La, Al and Y, mean shifts from the blank were 0.165 V off, where predicting no shift gives 0.166, though the three came out in the measured order. From the stack with no layer, which wasn't the check's zero, they were 0.05 V off. The measured values were interpolated or scaled from other doses, and the other elements and quantities are unchecked at this one. No measured shift was compared for Li.", "limits": "There is no silicon channel, gate metal or fixed charge, and the layer was put at the interface by hand. The potentials have no explicit long-range electrostatics. PET-MAD's energies favour large dipoles more than r²SCAN's do, so it probably exaggerates differences between layers. The slab's free faces can set its gap. The melt's height is fixed by an assumed volume for each oxide, which the added thickness mostly repeats.", "note": "This is one small glass. Its step scatters from glass to glass by 0.6 to 1.2 V, depending on the layer, so only the mean of many is a prediction. A state's shares are as the DFT code divides it among the atoms, and another division would give other shares.", "zero_of_the_shifts": "The blank only adds HfO₂ to HfO₂, which should shift nothing, yet its vacuum step lies 0.21 ± 0.05 V from that of the stack with no layer, for an unknown cause. So the zero of these shifts is unsure by about that much, and those from the blank were mostly more negative than the measured ones.", "threshold_shift_of_all_cells_V": {"mean": -0.721, "standard_error": 0.085, "cells": 127, "mean_from_the_stack_with_no_layer": -0.509}, "r2SCAN": {"vacuum_step_hafnia_less_silica_eV": -0.718, "slab_gap_eV": 3.847, "highest_filled_state_shares": {"Si": 0.04, "O": 0.94, "Hf": 0.0, "Li": 0.02}, "lowest_empty_state_shares": {"Si": 0.0, "O": 0.38, "Hf": 0.62, "Li": 0.0}, "threshold_shift_V": -0.444, "largest_force_left_eV_per_angstrom": 0.052, "dopants": {"Li": {"effective_coordination_number": 2.56, "oxygen_bond_angstrom": 1.964, "share_of_its_oxygens_on_Si": 0.83, "share_of_its_oxygens_on_Hf": 0.42}}, "Si_O_Si_bridges": 40, "oxygens_on_one_Si": 16, "O_O_bonds": 0}, "structure_from_the_learned_potentials": {"cell_angstrom": [10.5, 10.5, 27.0], "elements": "Si Si O O Si O O Si O Si Si Si O O O O Si Si O O O O Si O O O O O Si O Si O O O O O Si O Si O Si O O O O O O O O O Si O Si Si Si Si O Si O O O O O Si Si O O O O O O Si O Hf O Hf O O O O O O O O O Hf O Hf Hf O O O O O O Hf Hf O Hf Hf O O O O O O Hf Hf O Hf Hf Hf O O Hf O Hf O O Hf O Hf O O Hf Hf O Hf O O O O O O Hf O O O O Hf O Hf O O Li O Li Li O Li", "tags": "011000010001101000101101010110100101011010111000000101110001111011010101222121111121211212211212111121122221112122212222222212112221112211221111111111", "positions_angstrom": [[4.136, 7.156, 6.379], [7.482, 8.943, 14.381], [7.763, 2.073, 10.777], [8.192, 3.64, 8.698], [0.783, 10.255, 6.031], [3.46, 0.611, 9.064], [5.888, 6.121, 8.598], [4.172, 6.104, 11.805], [10.328, 5.417, 7.976], [1.398, 2.364, 6.525], [1.23, 7.497, 5.951], [5.1, 5.357, 14.684], [8.471, 7.69, 14.048], [1.045, 3.868, 6.101], [2.738, 2.845, 10.241], [9.166, 0.664, 8.897], [3.33, 0.616, 7.456], [4.938, 7.411, 8.995], [5.004, 6.156, 13.211], [4.761, 0.127, 6.917], [5.905, 1.723, 12.609], [9.033, 2.602, 13.494], [5.347, 4.935, 7.576], [3.224, 0.616, 11.666], [4.253, 4.158, 8.485], [7.399, 7.73, 18.026], [7.31, 9.97, 7.132], [1.184, 6.309, 10.077], [9.647, 6.602, 13.864], [4.71, 5.647, 6.26], [8.606, 3.279, 10.21], [0.608, 2.029, 7.906], [0.932, 1.259, 5.396], [1.102, 0.694, 10.149], [3.703, 7.352, 7.938], [4.429, 4.681, 11.081], [5.804, 9.42, 7.201], [5.316, 2.332, 10.139], [9.43, 3.981, 12.804], [8.168, 1.87, 6.751], [0.016, 1.478, 9.277], [9.794, 10.191, 6.628], [5.94, 8.825, 13.759], [6.44, 10.34, 10.768], [1.643, 8.609, 11.553], [0.265, 6.257, 5.507], [1.03, 7.616, 7.58], [5.348, 8.243, 6.133], [2.071, 10.156, 7.05], [5.714, 8.797, 8.704], [7.937, 3.423, 7.124], [10.179, 2.792, 10.15], [8.584, 0.428, 7.375], [2.651, 1.186, 10.31], [4.248, 3.509, 9.979], [1.284, 7.055, 11.545], [6.418, 3.913, 6.947], [10.377, 4.962, 6.414], [2.784, 7.264, 5.523], [4.592, 7.269, 10.649], [10.467, 6.869, 12.481], [8.746, 4.396, 11.359], [3.971, 0.207, 14.161], [0.256, 6.779, 8.745], [6.33, 1.376, 11.09], [8.845, 5.178, 13.753], [2.973, 2.084, 6.827], [9.581, 7.67, 9.32], [0.846, 8.879, 5.18], [0.561, 4.146, 12.711], [8.918, 4.305, 6.169], [4.484, 9.183, 14.509], [3.529, 0.404, 21.756], [10.148, 7.402, 20.292], [6.015, 2.153, 19.992], [0.024, 5.761, 17.023], [6.012, 5.652, 19.999], [5.833, 3.972, 14.378], [3.297, 8.403, 13.743], [7.35, 0.084, 17.909], [5.761, 5.927, 16.106], [0.73, 0.388, 13.65], [0.763, 9.151, 20.0], [0.838, 3.76, 15.771], [0.761, 5.653, 20.005], [9.515, 0.822, 14.477], [8.57, 5.5, 16.485], [2.236, 2.153, 21.384], [4.079, 1.995, 17.588], [8.777, 3.901, 21.761], [8.738, 2.158, 19.796], [4.81, 0.276, 18.225], [10.295, 3.924, 18.167], [3.491, 2.16, 19.8], [8.083, 10.26, 13.686], [10.148, 3.902, 20.289], [4.773, 2.178, 14.109], [9.119, 2.097, 16.204], [1.825, 4.519, 14.29], [7.987, 1.947, 17.894], [6.013, 9.152, 19.997], [9.798, 9.9, 15.878], [4.427, 3.969, 18.077], [3.489, 9.15, 19.803], [3.526, 3.902, 21.758], [8.735, 5.651, 19.804], [2.234, 5.651, 21.389], [8.96, 9.19, 17.509], [4.874, 7.298, 18.197], [5.854, 9.08, 17.56], [2.234, 9.151, 21.387], [0.456, 2.299, 17.229], [8.777, 0.405, 21.751], [8.776, 7.402, 21.762], [7.483, 9.151, 21.385], [10.083, 7.484, 18.0], [10.151, 0.403, 20.284], [6.336, 3.901, 21.81], [3.486, 5.651, 19.802], [7.485, 2.153, 21.381], [3.526, 7.401, 21.757], [4.901, 0.403, 20.286], [6.338, 0.404, 21.81], [1.086, 3.901, 21.816], [3.808, 5.768, 17.452], [7.483, 5.651, 21.387], [7.298, 9.034, 15.979], [7.136, 5.738, 17.712], [1.088, 0.403, 21.81], [1.086, 7.404, 21.82], [6.335, 7.403, 21.813], [3.545, 5.338, 15.278], [9.95, 0.661, 18.184], [0.304, 6.342, 15.0], [4.898, 3.902, 20.285], [8.737, 9.148, 19.802], [7.118, 3.698, 17.928], [1.943, 5.994, 17.373], [0.763, 2.154, 19.997], [4.898, 7.4, 20.286], [2.274, 1.681, 16.999], [2.259, 9.937, 12.923], [4.579, 8.896, 16.062], [5.229, 1.888, 16.021], [7.856, 4.068, 15.07], [3.061, 3.121, 13.782], [8.442, 8.977, 9.802], [5.653, 9.108, 11.757], [2.565, 6.164, 12.211], [1.148, 4.022, 10.831]]}, "structure_after_r2SCAN": {"cell_angstrom": [10.5, 10.5, 27.0], "elements": "Si Si O O Si O O Si O Si Si Si O O O O Si Si O O O O Si O O O O O Si O Si O O O O O Si O Si O Si O O O O O O O O O Si O Si Si Si Si O Si O O O O O Si Si O O O O O O Si O Hf O Hf O O O O O O O O O Hf O Hf Hf O O O O O O Hf Hf O Hf Hf O O O O O O Hf Hf O Hf Hf Hf O O Hf O Hf O O Hf O Hf O O Hf Hf O Hf O O O O O O Hf O O O O Hf O Hf O O Li O Li Li O Li", "tags": "011000010001101000101101010110100101011010111000000101110001111011010101222121111121211212211212111121122221112122212222222212112221112211221111111111", "positions_angstrom": [[4.136, 7.156, 6.379], [7.468, 9.184, 14.248], [7.788, 2.144, 10.814], [8.192, 3.64, 8.698], [0.783, 10.255, 6.031], [3.46, 0.611, 9.064], [5.888, 6.121, 8.598], [4.162, 6.197, 11.775], [10.328, 5.417, 7.976], [1.398, 2.364, 6.525], [1.23, 7.497, 5.951], [5.148, 5.544, 14.592], [8.433, 7.904, 13.938], [1.045, 3.868, 6.101], [2.73, 2.892, 10.204], [9.166, 0.664, 8.897], [3.33, 0.616, 7.456], [4.938, 7.411, 8.995], [5.054, 6.33, 13.119], [4.761, 0.127, 6.917], [5.929, 1.796, 12.611], [9.06, 2.819, 13.375], [5.347, 4.935, 7.576], [3.268, 0.706, 11.63], [4.253, 4.158, 8.485], [7.436, 8.037, 17.873], [7.31, 9.97, 7.132], [1.224, 6.343, 10.055], [9.629, 6.834, 13.768], [4.71, 5.647, 6.26], [8.616, 3.338, 10.21], [0.608, 2.029, 7.906], [0.932, 1.259, 5.396], [1.102, 0.734, 10.151], [3.703, 7.352, 7.938], [4.376, 4.757, 11.071], [5.804, 9.42, 7.201], [5.335, 2.415, 10.157], [9.449, 4.205, 12.708], [8.168, 1.87, 6.751], [0.002, 1.503, 9.283], [9.794, 10.191, 6.628], [5.919, 9.053, 13.654], [6.435, 10.424, 10.725], [1.719, 8.711, 11.448], [0.265, 6.257, 5.507], [1.03, 7.616, 7.58], [5.348, 8.243, 6.133], [2.071, 10.156, 7.05], [5.714, 8.797, 8.704], [7.937, 3.423, 7.124], [10.182, 2.834, 10.139], [8.584, 0.428, 7.375], [2.649, 1.238, 10.281], [4.24, 3.558, 9.991], [1.297, 7.175, 11.484], [6.418, 3.913, 6.947], [10.377, 4.962, 6.414], [2.784, 7.264, 5.523], [4.571, 7.336, 10.62], [10.445, 7.083, 12.374], [8.747, 4.548, 11.254], [3.91, 0.398, 14.108], [0.256, 6.779, 8.745], [6.349, 1.448, 11.095], [8.851, 5.397, 13.653], [2.973, 2.084, 6.827], [9.59, 7.662, 9.334], [0.846, 8.879, 5.18], [0.568, 4.384, 12.587], [8.918, 4.305, 6.169], [4.467, 9.385, 14.426], [3.55, 0.712, 21.602], [10.17, 7.71, 20.139], [6.036, 2.46, 19.839], [0.076, 6.068, 16.904], [6.034, 5.959, 19.846], [5.855, 4.15, 14.278], [3.297, 8.557, 13.689], [7.364, 0.38, 17.782], [5.804, 6.177, 15.974], [0.711, 0.578, 13.465], [0.785, 9.458, 19.846], [0.856, 4.053, 15.615], [0.782, 5.961, 19.852], [9.518, 1.032, 14.321], [8.62, 5.808, 16.368], [2.257, 2.461, 21.231], [4.082, 2.295, 17.462], [8.799, 4.209, 21.607], [8.759, 2.465, 19.643], [4.816, 0.574, 18.082], [10.352, 4.224, 18.015], [3.512, 2.467, 19.647], [8.11, 10.458, 13.511], [10.17, 4.21, 20.136], [4.756, 2.364, 14.027], [9.128, 2.368, 16.032], [1.872, 4.776, 14.137], [8.009, 2.224, 17.738], [6.035, 9.459, 19.843], [9.834, 10.162, 15.743], [4.442, 4.267, 17.932], [3.511, 9.458, 19.65], [3.548, 4.209, 21.605], [8.757, 5.959, 19.65], [2.256, 5.959, 21.235], [8.983, 9.486, 17.381], [4.927, 7.583, 18.059], [5.872, 9.381, 17.436], [2.256, 9.458, 21.234], [0.465, 2.605, 17.049], [8.799, 0.712, 21.597], [8.797, 7.71, 21.609], [7.505, 9.458, 21.231], [10.115, 7.788, 17.868], [10.173, 0.71, 20.13], [6.357, 4.208, 21.656], [3.507, 5.959, 19.649], [7.507, 2.461, 21.227], [3.547, 7.709, 21.604], [4.923, 0.71, 20.132], [6.36, 0.712, 21.656], [1.107, 4.208, 21.662], [3.855, 6.073, 17.301], [7.505, 5.958, 21.234], [7.304, 9.36, 15.839], [7.195, 6.033, 17.606], [1.11, 0.711, 21.657], [1.107, 7.712, 21.666], [6.357, 7.71, 21.659], [3.588, 5.534, 15.16], [9.961, 0.968, 18.029], [0.307, 6.636, 14.88], [4.919, 4.209, 20.131], [8.759, 9.456, 19.648], [7.158, 3.989, 17.768], [1.997, 6.348, 17.158], [0.785, 2.462, 19.843], [4.92, 7.708, 20.133], [2.291, 1.997, 16.847], [2.244, 10.063, 12.852], [4.584, 9.108, 15.973], [5.254, 2.128, 15.917], [7.912, 4.278, 15.018], [3.067, 3.343, 13.655], [8.518, 8.996, 9.871], [5.576, 9.196, 11.666], [2.559, 6.284, 12.22], [1.146, 4.141, 10.73]]}, "run_times": ["melt and quench of 2 cells with the learned potential PET-MAD, 64 runs (150 atoms): 2,123 to 4,184 s each on 4 vCPUs (AMD EPYC, Intel Xeon).", "r²SCAN relaxation, 127 runs (150 atoms): 63 to 584 s each on 16 vCPUs (AMD EPYC, Intel Xeon).", "HSE06 single point, 4 runs (150 atoms): 293 to 664 s each on 16 vCPUs (AMD EPYC)."]}